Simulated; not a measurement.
{"formula": "Sc2NiSi2", "space_group": "C2/m", "property": "electric field gradients and quadrupole couplings", "method": {"name": "r²SCAN", "program": "our DFT code", "known_error": "In our tests on 74 crystals, none a known magnet or with a U, 83 quadrupole couplings lay typically 10% from the measured ones, but small ones can be far off, and in four salts with nearly degenerate d orbitals Fe's Mössbauer splittings were mostly 1.6 to 3 times too large."}, "notes": ["The gradients are for atoms at rest. Vzz is the tensor's principal value of largest size. A coupling is the size of eQVzz/h, for the isotope's tabulated quadrupole moment Q (Stone, IAEA, INDC(NDS)-0833, 2021). A site's number counts its element's sites in the structure's order.", "The gradient at Ni is less sure than the known error says. In our repeats of gradients over 0.3 × 10²¹ V/m² that passed our other checks, our DFT code's and VASP's sizes differed by over a quarter at 17 of 48 sites of Ni and 12 of 44 of Ir, against 4% of all others.", "The gradients are those of the magnetic state, whose order, uneven filling of the orbitals or slight distortion can give a site a gradient or an asymmetry that the structure's symmetry forbids. Where it makes a site's atoms differ, the largest is given. An NQR line leaves out the hyperfine field of that order, which would split it.", "The remaining notes are on the crystal's structure and ground state.", "r²SCAN can give a metal moments that are too large, or that the real one lacks, and can choose the wrong order."], "caution": "Some of these results are doubtful; see the notes after them.", "values": {"sites": {"Sc1": {"Vzz_1e21_V_per_m2": -0.7, "asymmetry": 0.7, "Vzz_axis": "at 55° to its shortest bond (to Si)", "isotope": "45Sc", "quadrupole_coupling_size_MHz": 3.73, "highest_NQR_line_MHz": 0.756}, "Sc2": {"Vzz_1e21_V_per_m2": 1.61, "asymmetry": 0.83, "Vzz_axis": "along b", "isotope": "45Sc", "quadrupole_coupling_size_MHz": 8.59, "highest_NQR_line_MHz": 1.7}, "Ni": {"Vzz_1e21_V_per_m2": 2.22, "asymmetry": 0.73, "isotope": "61Ni", "quadrupole_coupling_size_MHz": 8.68, "highest_NQR_line_MHz": 4.71}, "Si1": {"Vzz_1e21_V_per_m2": 2.75, "asymmetry": 0.89}, "Si2": {"Vzz_1e21_V_per_m2": 2.73, "asymmetry": 0.3}}}, "structure": {"cell": {"a": 9.726, "b": 3.98, "c": 9.439, "beta": 118.14}, "sites": [["Sc", "4i", 0.0023, 0, 0.3266], ["Sc", "4i", 0.1856, 0, 0.1025], ["Ni", "4i", 0.2749, 0, 0.64], ["Si", "4i", 0.3555, 0, 0.4351], ["Si", "4i", 0.4873, 0, 0.122]], "relaxed_in": "r²SCAN", "starting_structure": "a calculated one from the Alexandria database"}, "ground_state": {"method": "r²SCAN", "program": "our DFT code", "energy_above_hull_meV_per_atom": 3, "magnetic_order": "ferromagnetic"}, "notes_on_the_results": {"notes": ["At Ni, Si1 and Si2, a coarser mesh of k-points may change the gradient by up to a quarter, or by 0.04 × 10²¹ V/m² where it is small.", "Where the asymmetry is near 1, Vzz's sign and axis say little."]}, "run_times": {"this_property": ["Our DFT code, r²SCAN single point with electric field gradients, 2 runs (10 atoms, spin-polarised): 73 s (1,200 k-points) and 2.1 min (2,688 k-points) on 16 vCPUs (AMD EPYC)."]}}